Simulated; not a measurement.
{"formula": "KIr(HF2)F4", "space_group": "P1", "property": "Bader charges", "method": {"name": "r²SCAN, with Bader's analysis of the density", "program": "our DFT code", "known_error": "In our tests on over 100 crystals, our DFT code's and VASP's mean charges of an element differed by 0.01 e in the median, and by about 0.3 e at most, in perchlorates, where our DFT code's match a calculation with all the electrons."}, "notes": ["Sites are numbered by element in the order of the structure's list, and are given only where an element's atoms differ by 0.05 e or more.", "A Bader charge is not an oxidation state: in a salt it's usually smaller, and in an alloy it also counts how the atoms share the space.", "Our own script averages the atoms' charges, and gives any maximum of the density on a bond between two like atoms of a non-metal or metalloid to those atoms.", "The values leave out spin–orbit coupling.", "The remaining notes are on the crystal's structure and ground state.", "With spin–orbit coupling a gap in r²SCAN is usually too narrow, so it needn't be nearer the real one than the gap without.", "The magnetic orders were compared without spin–orbit coupling, which is strong on Ir, and can change which is lowest.", "r²SCAN can choose the wrong magnetic order, or give one to a crystal that really has none."], "caution": "The crystal's structure or ground state is in some doubt; see the notes after the results.", "structure": {"cell": {"a": 5.006, "b": 5.476, "c": 5.393, "alpha": 91.67, "beta": 95.72, "gamma": 118.59}, "sites": [["K", "1a", 0, 0, 0], ["Ir", "1a", 0.8174, 0.3827, 0.5447], ["H", "1a", 0.3195, 0.8748, 0.5397], ["F", "1a", 0.1442, 0.711, 0.3981], ["F", "1a", 0.4952, 0.0538, 0.6903], ["F", "1a", 0.5778, 0.2533, 0.2212], ["F", "1a", 0.6341, 0.6053, 0.627], ["F", "1a", 1.0064, 0.1591, 0.4742], ["F", "1a", 1.062, 0.5101, 0.8673]], "relaxed_in": "r²SCAN", "starting_structure": "a calculated one from the Alexandria database"}, "values": {"mean_charges_e": {"K": 0.93, "Ir": 2.16, "H": 0.74, "F": -0.64}, "charges_of_unlike_sites_e": {"F1": -0.66, "F2": -0.66, "F3": -0.63, "F4": -0.61, "F5": -0.63, "F6": -0.63}, "mean_basin_volumes_Å3": {"K": 20.0, "Ir": 12.2, "H": 0.8, "F": 14.9}}, "ground_state": {"method": "r²SCAN", "program": "our DFT code", "energy_above_hull_meV_per_atom": 27, "magnetic_order": "ferromagnetic", "kind_of_order_is_decided_in_this_method": false}, "notes_on_the_results": {"notes": ["The basins leave out 5% of the cell, where the density is under 0.001 electrons per bohr³.", "The remaining notes are on the crystal's structure and ground state.", "The crystal's relaxation moved far from the starting structure.", "The magnetic order is undecided, since the lowest states are too close to rank with confidence.", "The gap depends on the order: in r²SCAN and on the same k-points, another state, with opposed spins and no net moment, has a gap that is 0.08 eV wider.", "Without a U, the gap in r²SCAN of a compound with moments on an open d shell can be several times too narrow."]}, "run_times": {"this_property": ["Our DFT code, r²SCAN single point with Bader charges (9 atoms, 384 k-points, spin-polarised): 79 s on 16 vCPUs (Intel Xeon)."]}}